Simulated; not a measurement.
{"formula": "Mg2CrTaO6", "space_group": "P2_1/m", "property": "altermagnetism and spin splitting", "method": {"name": "r²SCAN+U (U = 1 eV on Cr)", "program": "dft", "known_error": "Its classing of a given order agreed with a second analysis for all 137 antiferromagnets in our tests, so it is as sure as the calculated order and structure."}, "notes": ["The values leave out spin–orbit coupling.", "The remaining notes are on the crystal's structure and ground state.", "In our tests on oxides, the gap in r²SCAN with a U missed measured ones by 0.5 eV on average, and was about as often too wide as too narrow.", "r²SCAN+U can choose the wrong magnetic order, or give one to a crystal that really has none."], "values": {"is_altermagnet": false, "largest_spin_moment_within_a_sphere_μB": 2.44, "best_other_order_less_best_altermagnet_meV_per_magnetic_atom": -2.7}, "structure": {"cell": {"a": 5.109, "b": 7.505, "c": 5.321, "beta": 90.26}, "sites": [["Mg", "2e", 0.0126, 0.25, 0.4315], ["Mg", "2e", 0.4978, 0.25, 0.9592], ["Cr", "2a", 0, 0, 0], ["Ta", "2d", 0.5, 0, 0.5], ["O", "2e", 0.6313, 0.25, 0.5623], ["O", "2e", 0.8724, 0.25, 0.069], ["O", "4f", 0.1825, 0.067, 0.6822], ["O", "4f", 0.3227, 0.0675, 0.1876]], "relaxed_in": "r²SCAN+U (U = 1 eV on Cr)", "starting_structure": "a calculated one from the Alexandria database"}, "ground_state": {"method": "r²SCAN+U", "program": "dft", "energy_above_hull_meV_per_atom": 101, "magnetic_order": "antiferromagnetic"}, "notes_on_the_results": {"notes": ["In the calculated order, spins are parallel out to 3.75 Å, and opposed in all of the Cr–Cr pairs at 5.11 Å and in none at 5.32 Å. The real crystal's pattern can be another.", "It isn't an altermagnet, since a translation takes one spin's atoms to the other's, which makes the two spins' bands the same at every k-point. Of the orders that were searched, the best altermagnet lies 2.7 meV per Cr higher. That compares the best order of each sort on the structure and k-points of the search's rougher runs, and so leaves out what each gains by relaxing."]}}